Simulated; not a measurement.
{"material": "amorphous Be₂P₂O₇ on 4H-SiC", "family": "amorphous insulators on GaN and silicon carbide", "design": {"channel": "4H-SiC", "host": "P", "guest": "Be", "share": 0.5, "nitrogen": 0}, "what": "one periodic stack of amorphous Be₂P₂O₇ and 4H-SiC(0001), with two interfaces", "formula": "Be20C120H24O82P20Si120", "method": "Quenched from the melt with the learned potential PET-MAD, and partly relaxed in r²SCAN with the channel's inner planes held. The barriers use this stack's line-up, HSE06 edges for the channel, and dielectric-dependent PBE0 edges for the vibrating glass. The channel is two mirrored halves, whose backs are capped with hydrogen and face each other across a gap.", "check_against_measurements": {"summary": "Barriers for holes were compared with 18 photoemission values from three groups, mostly of simple oxides on GaN. A change of insulator within one group's values was 0.63 eV off, against 1.03 eV for predicting no change, but among the metal oxides alone it was hardly better than predicting no change. Barriers for electrons failed the same check (1.6 eV off, no better than no change), and oxynitrides, the interface's own dipole and the other properties are unchecked.", "properties": {"barrier for holes": {"bar": "missed, with an error in a change of 0.63 eV, where 0.5 was allowed and predicting no change gives 1.03", "least_change_taken_as_resolved": "0.65 eV"}}, "failed": {"barrier for electrons": "an error in a change of 1.63 eV, against a bar of 0.50 and 1.60 for predicting no change"}}, "known_limit": "Against 12 measured cases on GaN and SiC, ten of this method's conduction edges were within about 0.8 eV, as often high as low. MgO's was about 3 eV too low, and that of an oxide of Al and Ti 1.5 eV too high. So a change in the barrier for electrons between insulators was no better than predicting none.", "caveats": ["By our own rule, a cell is partly crystallised if its cations' strongest Bragg peak is over half a perfect crystal's. Glassy ones have 0.15 to 0.4 of it, and some lie between.", "The hybrid's gaps of these glasses can miss those of real films by about 2 eV either way. Silica's is 9.9 eV against a measured 8.9 (Afanas'ev and Stesmans, 2000), and MgO's barriers on GaN are 2.3 eV for holes and 0.1 for electrons, against a measured 1.2 and 2.8 (Supardan and colleagues, 2019)."], "quench_ps": 14.1, "partly_crystallised": false, "strongest_bragg_peak_of_the_cations": 0.188, "barriers_ev": {"electrons": 2.587, "holes": 3.903}, "r2scan_gap_at_one_k_point_ev": 2.8, "largest_force_left_ev_angstrom": 0.122, "structure_from_learned_potential": {"lattice_angstrom": [[9.228, 5.328, 0.0], [-9.228, 5.328, 0.0], [0.0, 0.0, 45.615]], "sites_fractional": [["Si", 0.993, 0.5135, 0.6027], ["Si", 0.1751, 0.8381, 0.6006], ["Si", 0.0024, 0.9975, 0.5997], ["Si", 0.1729, 0.3383, 0.6021], ["Si", 0.3332, 0.6653, 0.5985], ["Si", 0.3347, 0.1647, 0.6008], ["Si", 0.5055, 0.5016, 0.599], ["Si", 0.6689, 0.8422, 0.6029], ["Si", 0.4983, 0.9983, 0.5998], ["Si", 0.6591, 0.3282, 0.6005], ["Si", 0.8298, 0.6723, 0.5957], ["Si", 0.8399, 0.1657, 0.6047], ["C", 0.1645, 0.6663, 0.5871], ["C", 0.3355, 0.0027, 0.5854], ["C", 0.1681, 0.1687, 0.588], ["C", 0.3362, 0.4999, 0.5865], ["C", 0.4996, 0.8337, 0.5867], ["C", 0.4981, 0.3317, 0.5858], ["C", 0.664, 0.6729, 0.5858], ["C", 0.8379, 0.0027, 0.5873], ["C", 0.6705, 0.1659, 0.5885], ["C", 0.8259, 0.4989, 0.5868], ["C", 0.005, 0.8337, 0.5858], ["C", 0.002, 0.3419, 0.5912], ["Si", 0.1656, 0.6661, 0.5456], ["Si", 0.3337, 0.0006, 0.545], ["Si", 0.167, 0.1673, 0.5459], ["Si", 0.3336, 0.4996, 0.5453], ["Si", 0.5004, 0.8337, 0.5456], ["Si", 0.4994, 0.3324, 0.5451], ["Si", 0.6656, 0.6683, 0.545], ["Si", 0.8339, 0.0006, 0.5461], ["Si", 0.6677, 0.1663, 0.5464], ["Si", 0.832, 0.4988, 0.5452], ["Si", 0.0015, 0.8341, 0.5449], ["Si", 0.0001, 0.3351, 0.5472], ["C", 0.1667, 0.5, 0.5319], ["C", 0.3333, 0.8333, 0.5319], ["C", 0.1667, 1.0, 0.5319], ["C", 0.3333, 0.3333, 0.5319], ["C", 0.5, 0.6667, 0.5319], ["C", 0.5, 0.1667, 0.5319], ["C", 0.6667, 0.5, 0.5319], ["C", 0.8333, 0.8333, 0.5319], ["C", 0.6667, 1.0, 0.5319], ["C", 0.8333, 0.3333, 0.5319], ["C", 0.0, 0.6667, 0.5319], ["C", 0.0, 0.1667, 0.5319], ["Si", 0.1667, 0.5, 0.4904], ["Si", 0.3333, 0.8333, 0.4904], ["Si", 0.1667, 1.0, 0.4904], ["Si", 0.3333, 0.3333, 0.4904], ["Si", 0.5, 0.6667, 0.4904], ["Si", 0.5, 0.1667, 0.4904], ["Si", 0.6667, 0.5, 0.4904], ["Si", 0.8333, 0.8333, 0.4904], ["Si", 0.6667, 1.0, 0.4904], ["Si", 0.8333, 0.3333, 0.4904], ["Si", 0.0, 0.6667, 0.4904], ["Si", 0.0, 0.1667, 0.4904], ["C", 0.1667, 0.6667, 0.4765], ["C", 0.3333, 0.0, 0.4765], ["C", 0.1667, 0.1667, 0.4765], ["C", 0.3333, 0.5, 0.4765], ["C", 0.5, 0.8333, 0.4765], ["C", 0.5, 0.3333, 0.4765], ["C", 0.6667, 0.6667, 0.4765], ["C", 0.8333, 0.0, 0.4765], ["C", 0.6667, 0.1667, 0.4765], ["C", 0.8333, 0.5, 0.4765], ["C", 0.0, 0.8333, 0.4765], ["C", 0.0, 0.3333, 0.4765], ["Si", 0.1667, 0.6667, 0.4352], ["Si", 0.3333, 0.0, 0.4352], ["Si", 0.1667, 0.1667, 0.4352], ["Si", 0.3333, 0.5, 0.4352], ["Si", 0.5, 0.8333, 0.4352], ["Si", 0.5, 0.3333, 0.4352], ["Si", 0.6667, 0.6667, 0.4352], ["Si", 0.8333, 0.0, 0.4352], ["Si", 0.6667, 0.1667, 0.4352], ["Si", 0.8333, 0.5, 0.4352], ["Si", 0.0, 0.8333, 0.4352], ["Si", 0.0, 0.3333, 0.4352], ["C", 1.0, 0.5, 0.4215], ["C", 0.1667, 0.8333, 0.4215], ["C", 0.0, 0.0, 0.4215], ["C", 0.1667, 0.3333, 0.4215], ["C", 0.3333, 0.6667, 0.4215], ["C", 0.3333, 0.1667, 0.4215], ["C", 0.5, 0.5, 0.4215], ["C", 0.6667, 0.8333, 0.4215], ["C", 0.5, 1.0, 0.4215], ["C", 0.6667, 0.3333, 0.4215], ["C", 0.8333, 0.6667, 0.4215], ["C", 0.8333, 0.1667, 0.4215], ["Si", 1.0, 0.5, 0.38], ["Si", 0.1667, 0.8333, 0.38], ["Si", 0.0, 0.0, 0.38], ["Si", 0.1667, 0.3333, 0.38], ["Si", 0.3333, 0.6667, 0.38], ["Si", 0.3333, 0.1667, 0.38], ["Si", 0.5, 0.5, 0.38], ["Si", 0.6667, 0.8333, 0.38], ["Si", 0.5, 1.0, 0.38], ["Si", 0.6667, 0.3333, 0.38], ["Si", 0.8333, 0.6667, 0.38], ["Si", 0.8333, 0.1667, 0.38], ["C", 0.1667, 0.6667, 0.3662], ["C", 0.3333, 0.0, 0.3662], ["C", 0.1667, 0.1667, 0.3662], ["C", 0.3333, 0.5, 0.3662], ["C", 0.5, 0.8333, 0.3662], ["C", 0.5, 0.3333, 0.3662], ["C", 0.6667, 0.6667, 0.3662], ["C", 0.8333, 0.0, 0.3662], ["C", 0.6667, 0.1667, 0.3662], ["C", 0.8333, 0.5, 0.3662], ["C", 0.0, 0.8333, 0.3662], ["C", 0.0, 0.3333, 0.3662], ["H", 0.1667, 0.6667, 0.3427], ["H", 0.3333, 0.0, 0.3427], ["H", 0.1667, 0.1667, 0.3427], ["H", 0.3333, 0.5, 0.3427], ["H", 0.5, 0.8333, 0.3427], ["H", 0.5, 0.3333, 0.3427], ["H", 0.6667, 0.6667, 0.3427], ["H", 0.8333, 0.0, 0.3427], ["H", 0.6667, 0.1667, 0.3427], ["H", 0.8333, 0.5, 0.3427], ["H", 0.0, 0.8333, 0.3427], ["H", 0.0, 0.3333, 0.3427], ["Si", 0.0004, 0.5066, 0.0007], ["Si", 0.1669, 0.8336, 0.002], ["Si", 0.9967, 0.0002, 0.0021], ["Si", 0.1577, 0.3337, 0.9996], ["Si", 0.3271, 0.6695, 0.0012], ["Si", 0.332, 0.1632, 0.9972], ["Si", 0.4935, 0.498, 0.9981], ["Si", 0.6684, 0.8368, 0.0011], ["Si", 0.5012, 0.0084, 0.9982], ["Si", 0.6665, 0.331, 0.9983], ["Si", 0.8315, 0.6713, 0.9997], ["Si", 0.8266, 0.1659, 0.0008], ["C", 0.1645, 0.6682, 0.0164], ["C", 0.3323, 0.0005, 0.0139], ["C", 0.1659, 0.1692, 0.0121], ["C", 0.329, 0.5003, 0.0125], ["C", 0.4995, 0.8365, 0.012], ["C", 0.4976, 0.3341, 0.0117], ["C", 0.6615, 0.6648, 0.0131], ["C", 0.8323, 0.0013, 0.0154], ["C", 0.6632, 0.1673, 0.0153], ["C", 0.8316, 0.5041, 0.0125], ["C", 0.9989, 0.8339, 0.0144], ["C", 0.9962, 0.3363, 0.0138], ["Si", 0.1663, 0.6669, 0.0564], ["Si", 0.334, 0.0007, 0.055], ["Si", 0.167, 0.1674, 0.0546], ["Si", 0.3326, 0.4997, 0.0548], ["Si", 0.5002, 0.8348, 0.0546], ["Si", 0.4997, 0.3332, 0.054], ["Si", 0.6654, 0.6654, 0.055], ["Si", 0.8329, 0.0003, 0.0559], ["Si", 0.6655, 0.1666, 0.0554], ["Si", 0.8328, 0.5006, 0.0546], ["Si", 0.9998, 0.833, 0.0556], ["Si", 0.9993, 0.334, 0.0552], ["C", 0.1667, 0.5, 0.0689], ["C", 0.3333, 0.8333, 0.0689], ["C", 0.1667, 1.0, 0.0689], ["C", 0.3333, 0.3333, 0.0689], ["C", 0.5, 0.6667, 0.0689], ["C", 0.5, 0.1667, 0.0689], ["C", 0.6667, 0.5, 0.0689], ["C", 0.8333, 0.8333, 0.0689], ["C", 0.6667, 1.0, 0.0689], ["C", 0.8333, 0.3333, 0.0689], ["C", 0.0, 0.6667, 0.0689], ["C", 0.0, 0.1667, 0.0689], ["Si", 0.1667, 0.5, 0.1104], ["Si", 0.3333, 0.8333, 0.1104], ["Si", 0.1667, 1.0, 0.1104], ["Si", 0.3333, 0.3333, 0.1104], ["Si", 0.5, 0.6667, 0.1104], ["Si", 0.5, 0.1667, 0.1104], ["Si", 0.6667, 0.5, 0.1104], ["Si", 0.8333, 0.8333, 0.1104], ["Si", 0.6667, 1.0, 0.1104], ["Si", 0.8333, 0.3333, 0.1104], ["Si", 0.0, 0.6667, 0.1104], ["Si", 0.0, 0.1667, 0.1104], ["C", 0.1667, 0.6667, 0.1242], ["C", 0.3333, 0.0, 0.1242], ["C", 0.1667, 0.1667, 0.1242], ["C", 0.3333, 0.5, 0.1242], ["C", 0.5, 0.8333, 0.1242], ["C", 0.5, 0.3333, 0.1242], ["C", 0.6667, 0.6667, 0.1242], ["C", 0.8333, 0.0, 0.1242], ["C", 0.6667, 0.1667, 0.1242], ["C", 0.8333, 0.5, 0.1242], ["C", 0.0, 0.8333, 0.1242], ["C", 0.0, 0.3333, 0.1242], ["Si", 0.1667, 0.6667, 0.1656], ["Si", 0.3333, 0.0, 0.1656], ["Si", 0.1667, 0.1667, 0.1656], ["Si", 0.3333, 0.5, 0.1656], ["Si", 0.5, 0.8333, 0.1656], ["Si", 0.5, 0.3333, 0.1656], ["Si", 0.6667, 0.6667, 0.1656], ["Si", 0.8333, 0.0, 0.1656], ["Si", 0.6667, 0.1667, 0.1656], ["Si", 0.8333, 0.5, 0.1656], ["Si", 0.0, 0.8333, 0.1656], ["Si", 0.0, 0.3333, 0.1656], ["C", 1.0, 0.5, 0.1793], ["C", 0.1667, 0.8333, 0.1793], ["C", 0.0, 0.0, 0.1793], ["C", 0.1667, 0.3333, 0.1793], ["C", 0.3333, 0.6667, 0.1793], ["C", 0.3333, 0.1667, 0.1793], ["C", 0.5, 0.5, 0.1793], ["C", 0.6667, 0.8333, 0.1793], ["C", 0.5, 1.0, 0.1793], ["C", 0.6667, 0.3333, 0.1793], ["C", 0.8333, 0.6667, 0.1793], ["C", 0.8333, 0.1667, 0.1793], ["Si", 1.0, 0.5, 0.2208], ["Si", 0.1667, 0.8333, 0.2208], ["Si", 0.0, 0.0, 0.2208], ["Si", 0.1667, 0.3333, 0.2208], ["Si", 0.3333, 0.6667, 0.2208], ["Si", 0.3333, 0.1667, 0.2208], ["Si", 0.5, 0.5, 0.2208], ["Si", 0.6667, 0.8333, 0.2208], ["Si", 0.5, 1.0, 0.2208], ["Si", 0.6667, 0.3333, 0.2208], ["Si", 0.8333, 0.6667, 0.2208], ["Si", 0.8333, 0.1667, 0.2208], ["C", 0.1667, 0.6667, 0.2346], ["C", 0.3333, 0.0, 0.2346], ["C", 0.1667, 0.1667, 0.2346], ["C", 0.3333, 0.5, 0.2346], ["C", 0.5, 0.8333, 0.2346], ["C", 0.5, 0.3333, 0.2346], ["C", 0.6667, 0.6667, 0.2346], ["C", 0.8333, 0.0, 0.2346], ["C", 0.6667, 0.1667, 0.2346], ["C", 0.8333, 0.5, 0.2346], ["C", 0.0, 0.8333, 0.2346], ["C", 0.0, 0.3333, 0.2346], ["H", 0.1667, 0.6667, 0.2581], ["H", 0.3333, 0.0, 0.2581], ["H", 0.1667, 0.1667, 0.2581], ["H", 0.3333, 0.5, 0.2581], ["H", 0.5, 0.8333, 0.2581], ["H", 0.5, 0.3333, 0.2581], ["H", 0.6667, 0.6667, 0.2581], ["H", 0.8333, 0.0, 0.2581], ["H", 0.6667, 0.1667, 0.2581], ["H", 0.8333, 0.5, 0.2581], ["H", 0.0, 0.8333, 0.2581], ["H", 0.0, 0.3333, 0.2581], ["O", 0.1993, 0.8401, 0.6353], ["P", 0.6201, 0.1215, 0.701], ["O", 0.4804, 0.4156, 0.8575], ["O", 0.0346, 0.3802, 0.9153], ["O", 0.56, 0.5176, 0.716], ["O", 0.7732, 0.9344, 0.8308], ["O", 0.5127, 0.8515, 0.8296], ["O", 0.6744, 0.6875, 0.7584], ["O", 0.3875, 0.5608, 0.6771], ["O", 0.5003, 0.6559, 0.8685], ["O", 0.0251, 0.9818, 0.6351], ["O", 0.2936, 0.6674, 0.9661], ["O", 0.761, 0.5016, 0.7429], ["Be", 0.7026, 0.1926, 0.9509], ["O", 0.1018, 0.9563, 0.9044], ["P", 0.7182, 0.2547, 0.8547], ["O", 0.4327, 0.6118, 0.7859], ["O", 0.6768, 0.8689, 0.6373], ["Be", 0.9918, 0.0098, 0.9051], ["O", 0.1352, 0.5084, 0.6701], ["O", 0.1377, 0.3386, 0.9635], ["P", 0.936, 0.9973, 0.8423], ["O", 0.9446, 0.0419, 0.8731], ["O", 0.4814, 0.9988, 0.6358], ["P", 0.2929, 0.6268, 0.6676], ["P", 0.2464, 0.0017, 0.8904], ["Be", 0.3703, 0.431, 0.654], ["O", 0.5981, 0.2563, 0.8712], ["O", 0.8184, 0.6856, 0.6313], ["O", 0.2861, 0.4186, 0.9198], ["O", 0.2641, 0.109, 0.8013], ["Be", 0.3908, 0.0585, 0.9452], ["Be", 0.7316, 0.241, 0.7923], ["O", 0.3487, 0.1537, 0.6367], ["Be", 0.1121, 0.8557, 0.8402], ["O", 0.2834, 0.3997, 0.7256], ["O", 0.5932, 0.2231, 0.7667], ["P", 0.0066, 0.9404, 0.6681], ["O", 0.3633, 0.1446, 0.7371], ["Be", 0.5044, 0.1504, 0.6483], ["O", 0.3286, 0.1412, 0.9625], ["P", 0.123, 0.3166, 0.9299], ["O", 0.8124, 0.1561, 0.9664], ["Be", 0.0967, 0.347, 0.664], ["O", 0.7557, 0.2191, 0.9179], ["O", 0.7283, 0.2638, 0.715], ["P", 0.6402, 0.532, 0.7432], ["Be", 0.4588, 0.2681, 0.8683], ["O", 0.288, 0.587, 0.8303], ["P", 0.2699, 0.5043, 0.8024], ["O", 0.1763, 0.6848, 0.9189], ["P", 0.4623, 0.0992, 0.7516], ["O", 0.1673, 0.8129, 0.9657], ["O", 0.699, 0.8415, 0.9652], ["P", 0.8744, 0.363, 0.907], ["O", 0.0835, 0.2525, 0.6895], ["O", 0.3358, 0.6639, 0.6342], ["O", 0.1534, 0.8385, 0.8086], ["O", 0.8668, 0.3307, 0.8709], ["Be", 0.3364, 0.8725, 0.6519], ["O", 0.5422, 0.5112, 0.9081], ["O", 0.1279, 0.9359, 0.7598], ["O", 0.2691, 0.3628, 0.8058], ["P", 0.5608, 0.5565, 0.8743], ["Be", 0.2956, 0.1723, 0.668], ["O", 0.4751, 0.6896, 0.9283], ["Be", 0.7673, 0.0023, 0.66], ["O", 0.7499, 0.521, 0.6726], ["O", 0.475, 0.4908, 0.9611], ["O", 0.6792, 0.0365, 0.6865], ["O", 0.8586, 0.1568, 0.6398], ["O", 0.0679, 0.166, 0.921], ["Be", 0.4022, 0.4438, 0.7025], ["O", 0.5131, 0.4901, 0.6348], ["O", 0.5154, 0.025, 0.7291], ["P", 0.6568, 0.9871, 0.8268], ["O", 0.8539, 0.3451, 0.7715], ["Be", 0.0094, 0.3907, 0.7651], ["O", 0.1566, 0.0343, 0.6817], ["O", 0.6609, 0.6533, 0.8132], ["O", 0.3579, 0.0117, 0.9126], ["O", 0.6868, 0.07, 0.7988], ["P", 0.2191, 0.9622, 0.787], ["Be", 0.7536, 0.3409, 0.7459], ["P", 0.8366, 0.848, 0.9517], ["O", 0.8794, 0.9478, 0.6792], ["O", 0.0264, 0.5408, 0.9649], ["O", 0.2038, 0.3496, 0.638], ["O", 0.7232, 0.6369, 0.8675], ["Be", 0.4283, 0.702, 0.8456], ["O", 0.153, 0.4958, 0.783], ["Be", 0.1913, 0.0713, 0.7389], ["O", 0.1015, 0.1424, 0.7363], ["P", 0.4457, 0.5424, 0.9309], ["O", 0.627, 0.3116, 0.6363], ["O", 0.3067, 0.1508, 0.8747], ["P", 0.5741, 0.6052, 0.7858], ["P", 0.8789, 0.6277, 0.6551], ["O", 0.0275, 0.3301, 0.7366], ["O", 0.9451, 0.8528, 0.8381], ["O", 0.2159, 0.8926, 0.8648], ["P", 0.124, 0.2826, 0.722], ["O", 0.962, 0.5612, 0.6388], ["O", 0.7358, 0.3089, 0.8238], ["P", 0.1648, 0.6766, 0.9504], ["O", 0.5059, 0.0308, 0.9628], ["O", 0.9795, 0.7729, 0.6725], ["Be", 0.5905, 0.4205, 0.6561], ["O", 0.6802, 0.0871, 0.8538], ["O", 0.9741, 0.9766, 0.9662], ["Be", 0.1929, 0.1983, 0.81], ["O", 0.8333, 0.7062, 0.9632], ["O", 0.8775, 0.4993, 0.9111], ["O", 0.6797, 0.3177, 0.964], ["O", 0.0349, 0.1134, 0.8212], ["O", 0.8438, 0.8731, 0.9197], ["O", 0.3997, 0.3343, 0.6769], ["O", 0.5103, 0.1397, 0.6822], ["Be", 0.779, 0.7127, 0.8389], ["O", 0.3714, 0.9785, 0.7756], ["O", 0.3291, 0.7742, 0.6792], ["O", 0.5383, 0.4534, 0.7725]]}, "structure_after_r2scan": {"lattice_angstrom": [[9.228, 5.328, 0.0], [-9.228, 5.328, 0.0], [0.0, 0.0, 45.615]], "sites_fractional": [["Si", 0.9938, 0.5106, 0.6027], ["Si", 0.1753, 0.8355, 0.6006], ["Si", 0.0028, 0.9951, 0.5998], ["Si", 0.1745, 0.3363, 0.6024], ["Si", 0.3337, 0.6629, 0.5987], ["Si", 0.3356, 0.1629, 0.6007], ["Si", 0.5064, 0.5, 0.599], ["Si", 0.6697, 0.8393, 0.6027], ["Si", 0.4989, 0.9968, 0.5999], ["Si", 0.6601, 0.3268, 0.6005], ["Si", 0.8308, 0.6702, 0.5961], ["Si", 0.8396, 0.163, 0.6048], ["C", 0.1653, 0.6642, 0.5872], ["C", 0.3359, 0.0009, 0.5855], ["C", 0.1683, 0.1667, 0.5882], ["C", 0.3369, 0.4983, 0.5865], ["C", 0.4995, 0.8316, 0.587], ["C", 0.4988, 0.3304, 0.5858], ["C", 0.6654, 0.6711, 0.5858], ["C", 0.8386, 0.0008, 0.5873], ["C", 0.671, 0.1643, 0.5886], ["C", 0.8271, 0.4974, 0.5869], ["C", 0.0051, 0.8319, 0.5859], ["C", 0.0028, 0.3398, 0.5917], ["Si", 0.1657, 0.6657, 0.5456], ["Si", 0.3337, 0.0003, 0.5451], ["Si", 0.1671, 0.1669, 0.546], ["Si", 0.3338, 0.4992, 0.5453], ["Si", 0.5003, 0.8332, 0.5457], ["Si", 0.4995, 0.3322, 0.5451], ["Si", 0.6657, 0.6681, 0.5451], ["Si", 0.834, 0.0001, 0.5461], ["Si", 0.6676, 0.1659, 0.5464], ["Si", 0.832, 0.4985, 0.5453], ["Si", 0.0016, 0.8337, 0.545], ["Si", 0.0004, 0.3349, 0.5472], ["C", 0.1667, 0.5, 0.5319], ["C", 0.3333, 0.8333, 0.5319], ["C", 0.1667, 1.0, 0.5319], ["C", 0.3333, 0.3333, 0.5319], ["C", 0.5, 0.6667, 0.5319], ["C", 0.5, 0.1667, 0.5319], ["C", 0.6667, 0.5, 0.5319], ["C", 0.8333, 0.8333, 0.5319], ["C", 0.6667, 1.0, 0.5319], ["C", 0.8333, 0.3333, 0.5319], ["C", 0.0, 0.6667, 0.5319], ["C", 0.0, 0.1667, 0.5319], ["Si", 0.1667, 0.5, 0.4904], ["Si", 0.3333, 0.8333, 0.4904], ["Si", 0.1667, 1.0, 0.4904], ["Si", 0.3333, 0.3333, 0.4904], ["Si", 0.5, 0.6667, 0.4904], ["Si", 0.5, 0.1667, 0.4904], ["Si", 0.6667, 0.5, 0.4904], ["Si", 0.8333, 0.8333, 0.4904], ["Si", 0.6667, 1.0, 0.4904], ["Si", 0.8333, 0.3333, 0.4904], ["Si", 0.0, 0.6667, 0.4904], ["Si", 0.0, 0.1667, 0.4904], ["C", 0.1667, 0.6667, 0.4765], ["C", 0.3333, 0.0, 0.4765], ["C", 0.1667, 0.1667, 0.4765], ["C", 0.3333, 0.5, 0.4765], ["C", 0.5, 0.8333, 0.4765], ["C", 0.5, 0.3333, 0.4765], ["C", 0.6667, 0.6667, 0.4765], ["C", 0.8333, 0.0, 0.4765], ["C", 0.6667, 0.1667, 0.4765], ["C", 0.8333, 0.5, 0.4765], ["C", 0.0, 0.8333, 0.4765], ["C", 0.0, 0.3333, 0.4765], ["Si", 0.1667, 0.6667, 0.4352], ["Si", 0.3333, 0.0, 0.4352], ["Si", 0.1667, 0.1667, 0.4352], ["Si", 0.3333, 0.5, 0.4352], ["Si", 0.5, 0.8333, 0.4352], ["Si", 0.5, 0.3333, 0.4352], ["Si", 0.6667, 0.6667, 0.4352], ["Si", 0.8333, 0.0, 0.4352], ["Si", 0.6667, 0.1667, 0.4352], ["Si", 0.8333, 0.5, 0.4352], ["Si", 0.0, 0.8333, 0.4352], ["Si", 0.0, 0.3333, 0.4352], ["C", 1.0, 0.5, 0.4215], ["C", 0.1667, 0.8333, 0.4215], ["C", 0.0, 0.0, 0.4215], ["C", 0.1667, 0.3333, 0.4215], ["C", 0.3333, 0.6667, 0.4215], ["C", 0.3333, 0.1667, 0.4215], ["C", 0.5, 0.5, 0.4215], ["C", 0.6667, 0.8333, 0.4215], ["C", 0.5, 1.0, 0.4215], ["C", 0.6667, 0.3333, 0.4215], ["C", 0.8333, 0.6667, 0.4215], ["C", 0.8333, 0.1667, 0.4215], ["Si", 1.0, 0.5, 0.38], ["Si", 0.1667, 0.8333, 0.38], ["Si", 0.0, 0.0, 0.38], ["Si", 0.1667, 0.3333, 0.38], ["Si", 0.3333, 0.6667, 0.38], ["Si", 0.3333, 0.1667, 0.38], ["Si", 0.5, 0.5, 0.38], ["Si", 0.6667, 0.8333, 0.38], ["Si", 0.5, 1.0, 0.38], ["Si", 0.6667, 0.3333, 0.38], ["Si", 0.8333, 0.6667, 0.38], ["Si", 0.8333, 0.1667, 0.38], ["C", 0.1667, 0.6667, 0.3662], ["C", 0.3333, 0.0, 0.3662], ["C", 0.1667, 0.1667, 0.3662], ["C", 0.3333, 0.5, 0.3662], ["C", 0.5, 0.8333, 0.3662], ["C", 0.5, 0.3333, 0.3662], ["C", 0.6667, 0.6667, 0.3662], ["C", 0.8333, 0.0, 0.3662], ["C", 0.6667, 0.1667, 0.3662], ["C", 0.8333, 0.5, 0.3662], ["C", 0.0, 0.8333, 0.3662], ["C", 0.0, 0.3333, 0.3662], ["H", 0.1667, 0.6667, 0.3427], ["H", 0.3333, 0.0, 0.3427], ["H", 0.1667, 0.1667, 0.3427], ["H", 0.3333, 0.5, 0.3427], ["H", 0.5, 0.8333, 0.3427], ["H", 0.5, 0.3333, 0.3427], ["H", 0.6667, 0.6667, 0.3427], ["H", 0.8333, 0.0, 0.3427], ["H", 0.6667, 0.1667, 0.3427], ["H", 0.8333, 0.5, 0.3427], ["H", 0.0, 0.8333, 0.3427], ["H", 0.0, 0.3333, 0.3427], ["Si", 0.001, 0.5053, 0.0008], ["Si", 0.1673, 0.8325, 0.002], ["Si", 0.9971, 0.9994, 0.0022], ["Si", 0.1586, 0.3317, 0.9999], ["Si", 0.3278, 0.6681, 0.0014], ["Si", 0.3324, 0.1623, 0.9975], ["Si", 0.4937, 0.4966, 0.9988], ["Si", 0.6685, 0.8359, 0.0012], ["Si", 0.502, 0.0072, 0.9987], ["Si", 0.6671, 0.3307, 0.9984], ["Si", 0.8315, 0.6698, 0.0], ["Si", 0.8277, 0.1651, 0.001], ["C", 0.165, 0.6673, 0.0163], ["C", 0.3326, 0.9995, 0.014], ["C", 0.1661, 0.1678, 0.0122], ["C", 0.3292, 0.4991, 0.0125], ["C", 0.4999, 0.8354, 0.012], ["C", 0.4981, 0.3331, 0.0118], ["C", 0.6615, 0.6638, 0.0131], ["C", 0.8326, 0.0005, 0.0154], ["C", 0.6643, 0.1671, 0.0154], ["C", 0.8321, 0.5031, 0.0124], ["C", 0.9996, 0.8331, 0.0143], ["C", 0.9972, 0.3354, 0.0137], ["Si", 0.1663, 0.6667, 0.0563], ["Si", 0.3339, 0.0004, 0.055], ["Si", 0.167, 0.167, 0.0547], ["Si", 0.3325, 0.4994, 0.0548], ["Si", 0.5003, 0.8345, 0.0547], ["Si", 0.4997, 0.3329, 0.0541], ["Si", 0.6654, 0.6652, 0.055], ["Si", 0.8329, 0.0002, 0.0559], ["Si", 0.6657, 0.1665, 0.0554], ["Si", 0.8329, 0.5005, 0.0546], ["Si", 1.0, 0.8328, 0.0556], ["Si", 0.9993, 0.3338, 0.0551], ["C", 0.1667, 0.5, 0.0689], ["C", 0.3333, 0.8333, 0.0689], ["C", 0.1667, 1.0, 0.0689], ["C", 0.3333, 0.3333, 0.0689], ["C", 0.5, 0.6667, 0.0689], ["C", 0.5, 0.1667, 0.0689], ["C", 0.6667, 0.5, 0.0689], ["C", 0.8333, 0.8333, 0.0689], ["C", 0.6667, 1.0, 0.0689], ["C", 0.8333, 0.3333, 0.0689], ["C", 0.0, 0.6667, 0.0689], ["C", 0.0, 0.1667, 0.0689], ["Si", 0.1667, 0.5, 0.1104], ["Si", 0.3333, 0.8333, 0.1104], ["Si", 0.1667, 1.0, 0.1104], ["Si", 0.3333, 0.3333, 0.1104], ["Si", 0.5, 0.6667, 0.1104], ["Si", 0.5, 0.1667, 0.1104], ["Si", 0.6667, 0.5, 0.1104], ["Si", 0.8333, 0.8333, 0.1104], ["Si", 0.6667, 1.0, 0.1104], ["Si", 0.8333, 0.3333, 0.1104], ["Si", 0.0, 0.6667, 0.1104], ["Si", 0.0, 0.1667, 0.1104], ["C", 0.1667, 0.6667, 0.1242], ["C", 0.3333, 0.0, 0.1242], ["C", 0.1667, 0.1667, 0.1242], ["C", 0.3333, 0.5, 0.1242], ["C", 0.5, 0.8333, 0.1242], ["C", 0.5, 0.3333, 0.1242], ["C", 0.6667, 0.6667, 0.1242], ["C", 0.8333, 0.0, 0.1242], ["C", 0.6667, 0.1667, 0.1242], ["C", 0.8333, 0.5, 0.1242], ["C", 0.0, 0.8333, 0.1242], ["C", 0.0, 0.3333, 0.1242], ["Si", 0.1667, 0.6667, 0.1656], ["Si", 0.3333, 0.0, 0.1656], ["Si", 0.1667, 0.1667, 0.1656], ["Si", 0.3333, 0.5, 0.1656], ["Si", 0.5, 0.8333, 0.1656], ["Si", 0.5, 0.3333, 0.1656], ["Si", 0.6667, 0.6667, 0.1656], ["Si", 0.8333, 0.0, 0.1656], ["Si", 0.6667, 0.1667, 0.1656], ["Si", 0.8333, 0.5, 0.1656], ["Si", 0.0, 0.8333, 0.1656], ["Si", 0.0, 0.3333, 0.1656], ["C", 1.0, 0.5, 0.1793], ["C", 0.1667, 0.8333, 0.1793], ["C", 0.0, 0.0, 0.1793], ["C", 0.1667, 0.3333, 0.1793], ["C", 0.3333, 0.6667, 0.1793], ["C", 0.3333, 0.1667, 0.1793], ["C", 0.5, 0.5, 0.1793], ["C", 0.6667, 0.8333, 0.1793], ["C", 0.5, 1.0, 0.1793], ["C", 0.6667, 0.3333, 0.1793], ["C", 0.8333, 0.6667, 0.1793], ["C", 0.8333, 0.1667, 0.1793], ["Si", 1.0, 0.5, 0.2208], ["Si", 0.1667, 0.8333, 0.2208], ["Si", 0.0, 0.0, 0.2208], ["Si", 0.1667, 0.3333, 0.2208], ["Si", 0.3333, 0.6667, 0.2208], ["Si", 0.3333, 0.1667, 0.2208], ["Si", 0.5, 0.5, 0.2208], ["Si", 0.6667, 0.8333, 0.2208], ["Si", 0.5, 1.0, 0.2208], ["Si", 0.6667, 0.3333, 0.2208], ["Si", 0.8333, 0.6667, 0.2208], ["Si", 0.8333, 0.1667, 0.2208], ["C", 0.1667, 0.6667, 0.2346], ["C", 0.3333, 0.0, 0.2346], ["C", 0.1667, 0.1667, 0.2346], ["C", 0.3333, 0.5, 0.2346], ["C", 0.5, 0.8333, 0.2346], ["C", 0.5, 0.3333, 0.2346], ["C", 0.6667, 0.6667, 0.2346], ["C", 0.8333, 0.0, 0.2346], ["C", 0.6667, 0.1667, 0.2346], ["C", 0.8333, 0.5, 0.2346], ["C", 0.0, 0.8333, 0.2346], ["C", 0.0, 0.3333, 0.2346], ["H", 0.1667, 0.6667, 0.2581], ["H", 0.3333, 0.0, 0.2581], ["H", 0.1667, 0.1667, 0.2581], ["H", 0.3333, 0.5, 0.2581], ["H", 0.5, 0.8333, 0.2581], ["H", 0.5, 0.3333, 0.2581], ["H", 0.6667, 0.6667, 0.2581], ["H", 0.8333, 0.0, 0.2581], ["H", 0.6667, 0.1667, 0.2581], ["H", 0.8333, 0.5, 0.2581], ["H", 0.0, 0.8333, 0.2581], ["H", 0.0, 0.3333, 0.2581], ["O", 0.2007, 0.8363, 0.6353], ["P", 0.6258, 0.1112, 0.7009], ["O", 0.4906, 0.3978, 0.8592], ["O", 0.0341, 0.3743, 0.9164], ["O", 0.5719, 0.5116, 0.717], ["O", 0.7831, 0.9131, 0.8296], ["O", 0.5246, 0.8388, 0.8307], ["O", 0.688, 0.67, 0.7607], ["O", 0.3919, 0.5575, 0.6781], ["O", 0.5157, 0.6422, 0.8682], ["O", 0.0261, 0.9776, 0.6351], ["O", 0.2961, 0.6652, 0.966], ["O", 0.7714, 0.4861, 0.7426], ["Be", 0.7004, 0.1888, 0.9516], ["O", 0.106, 0.9484, 0.9052], ["P", 0.7256, 0.236, 0.8544], ["O", 0.4459, 0.5891, 0.7885], ["O", 0.6776, 0.8627, 0.6372], ["Be", 0.9947, 0.0004, 0.9053], ["O", 0.1403, 0.5042, 0.6718], ["O", 0.1386, 0.3301, 0.9635], ["P", 0.9436, 0.9748, 0.8422], ["O", 0.9478, 0.0236, 0.8725], ["O", 0.4829, 0.9963, 0.636], ["P", 0.2974, 0.6229, 0.668], ["P", 0.2489, 0.9889, 0.8912], ["Be", 0.376, 0.431, 0.6541], ["O", 0.5969, 0.2251, 0.8697], ["O", 0.8197, 0.681, 0.6318], ["O", 0.2865, 0.4125, 0.9196], ["O", 0.2852, 0.0946, 0.8044], ["Be", 0.3921, 0.0561, 0.9461], ["Be", 0.7421, 0.223, 0.7923], ["O", 0.3515, 0.1516, 0.6367], ["Be", 0.1201, 0.8345, 0.8415], ["O", 0.298, 0.385, 0.7266], ["O", 0.6044, 0.2065, 0.7674], ["P", 0.0107, 0.9366, 0.6681], ["O", 0.3723, 0.1341, 0.7393], ["Be", 0.5096, 0.149, 0.6485], ["O", 0.3292, 0.1397, 0.9627], ["P", 0.1239, 0.3097, 0.93], ["O", 0.8132, 0.1552, 0.9665], ["Be", 0.1076, 0.3459, 0.6653], ["O", 0.7546, 0.2144, 0.9182], ["O", 0.7389, 0.2487, 0.7156], ["P", 0.6518, 0.518, 0.7437], ["Be", 0.4635, 0.2468, 0.8683], ["O", 0.2996, 0.5717, 0.832], ["P", 0.282, 0.4838, 0.805], ["O", 0.1775, 0.6818, 0.9191], ["P", 0.4715, 0.0856, 0.7525], ["O", 0.1709, 0.8119, 0.9657], ["O", 0.6991, 0.84, 0.9652], ["P", 0.8752, 0.3566, 0.9073], ["O", 0.0995, 0.2481, 0.6898], ["O", 0.3344, 0.6517, 0.6345], ["O", 0.1686, 0.8231, 0.8101], ["O", 0.8713, 0.3212, 0.8715], ["Be", 0.3374, 0.8713, 0.652], ["O", 0.544, 0.4972, 0.9095], ["O", 0.1386, 0.9284, 0.7629], ["O", 0.2814, 0.3436, 0.8099], ["P", 0.5702, 0.5394, 0.8757], ["Be", 0.2985, 0.1704, 0.6675], ["O", 0.4783, 0.6815, 0.927], ["Be", 0.7671, 0.9959, 0.6592], ["O", 0.7519, 0.517, 0.673], ["O", 0.4727, 0.4862, 0.9616], ["O", 0.6791, 0.0218, 0.6863], ["O", 0.8555, 0.1501, 0.6398], ["O", 0.0689, 0.1607, 0.9199], ["Be", 0.415, 0.4389, 0.703], ["O", 0.5161, 0.4903, 0.6348], ["O", 0.5204, 0.0129, 0.7287], ["P", 0.6705, 0.9706, 0.8269], ["O", 0.8662, 0.3293, 0.7718], ["Be", 0.0229, 0.3758, 0.7661], ["O", 0.1628, 0.0295, 0.681], ["O", 0.6741, 0.6246, 0.8149], ["O", 0.3624, 0.0073, 0.9136], ["O", 0.6986, 0.0526, 0.7988], ["P", 0.2338, 0.9489, 0.7891], ["Be", 0.7677, 0.3275, 0.7462], ["P", 0.8366, 0.8457, 0.952], ["O", 0.885, 0.9445, 0.6798], ["O", 0.0285, 0.5398, 0.9649], ["O", 0.2091, 0.3475, 0.6385], ["O", 0.7333, 0.6158, 0.8698], ["Be", 0.4397, 0.6891, 0.8468], ["O", 0.1648, 0.4708, 0.7851], ["Be", 0.2013, 0.0624, 0.7418], ["O", 0.1101, 0.1302, 0.7365], ["P", 0.4467, 0.5343, 0.931], ["O", 0.6286, 0.3091, 0.6364], ["O", 0.3084, 0.1333, 0.8735], ["P", 0.5869, 0.5822, 0.7876], ["P", 0.8803, 0.6231, 0.6554], ["O", 0.044, 0.324, 0.7368], ["O", 0.9523, 0.8295, 0.8394], ["O", 0.2191, 0.8744, 0.8669], ["P", 0.1375, 0.2726, 0.7225], ["O", 0.9633, 0.5563, 0.6391], ["O", 0.7447, 0.2905, 0.8236], ["P", 0.1671, 0.6747, 0.9506], ["O", 0.5088, 0.0309, 0.9631], ["O", 0.982, 0.7681, 0.6728], ["Be", 0.5898, 0.4158, 0.6564], ["O", 0.7046, 0.0747, 0.8537], ["O", 0.9735, 0.9751, 0.9662], ["Be", 0.2094, 0.1794, 0.8133], ["O", 0.8326, 0.704, 0.9634], ["O", 0.8775, 0.493, 0.9103], ["O", 0.6792, 0.3161, 0.9641], ["O", 0.0469, 0.0877, 0.8211], ["O", 0.8457, 0.8682, 0.9199], ["O", 0.4118, 0.334, 0.6765], ["O", 0.52, 0.1376, 0.6826], ["Be", 0.7892, 0.6876, 0.8408], ["O", 0.3817, 0.9616, 0.7759], ["O", 0.3342, 0.7717, 0.6788], ["O", 0.5499, 0.4333, 0.7728]]}, "definitions": "The barrier for holes is the channel's valence edge less the insulator's, and that for electrons is the insulator's conduction edge less the channel's. By our own rule, the glass's valence edge passes over one filled level for every 20 anions, which in oxides usually puts it 0.2 to 0.7 eV under the highest, and with nitrogen can put it further. Its conduction edge passes over up to as many empty levels that are spread over fewer than ten atoms.", "run_times": ["r²SCAN and HSE06 on the channel's crystal (8 atoms): 8 s on 16 vCPUs (Intel Xeon).", "melt, quench and vibrations of the glass with PET-MAD, 6 runs (121 atoms): 2,097 to 3,179 s each on 4 vCPUs (AMD EPYC).", "r²SCAN relaxation of the glass in the DFT code, 6 runs (121 atoms): 246 to 462 s each on 16 vCPUs (Intel Xeon).", "levels of the glass in the DFT code, once with HSE06 and twice with dielectric-dependent PBE0, 6 runs (121 atoms): 298 to 713 s each on 16 vCPUs (Intel Xeon).", "melt and quench of the insulator on the channel with PET-MAD, 10 runs (290 atoms): 1,028 to 1,959 s each on 16 vCPUs (AMD EPYC, Intel Xeon).", "r²SCAN relaxation of the stack in the DFT code, 10 runs (386 atoms): 204 to 654 s each on 16 vCPUs (Intel Xeon)."]}